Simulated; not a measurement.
{"formula": "Ti10Sn3Sb3", "space_group": "P-62m", "property": "Mössbauer parameters", "of": {"nucleus": "121Sb"}, "method": {"name": "r²SCAN", "program": "dft", "known_error": "In our tests its isomer shifts missed 16 measured ones by 0.5 mm/s on average, and its quadrupole couplings missed 83 measured ones of various elements, three of them Sb's, by 10% in the median."}, "notes": ["The parameters are for atoms at rest. Velocities are for the γ ray of 37.13 keV. The coupling is eQVzz, for the ground level's tabulated quadrupole moment Q of −543 mb (Stone, IAEA, INDC(NDS)-0833, 2021).", "The hyperfine field rests on the calculated magnetic order, leaves out its orbital and dipolar parts, and isn't given as a value. At Sb in Pd₂MnSb it was 15% too large (Phys. Rev. C 13, OSTI 7362589).", "The isomer shift is against InSb, from the density at the nucleus by a straight line that is fitted to the measured shifts of 16 sites. In our tests that line put InSb itself at +0.47 mm/s, and not at zero. How well it ranks similar crystals hasn't been tested.", "Spin–orbit coupling is left out, which can move the gradients at and beside Sn and Sb. In our tests it moved some heavy elements' by next to nothing, and Bi's in Bi₂Se₃ by over half.", "The gradients are those of the magnetic state, whose order, uneven filling of the orbitals or slight distortion can give a site a gradient or an asymmetry that the structure's symmetry forbids.", "The remaining notes are on the crystal's structure and ground state.", "r²SCAN can give a metal moments that are too large, or that the real one lacks, and can choose the wrong order."], "values": {"sites": {"Sb": {"isomer_shift_mm_per_s": 2.08, "quadrupole_coupling_mm_per_s": 5.58, "Vzz_1e21_V_per_m2": -12.7, "asymmetry": 0.48, "Vzz_axis": "at right angles to c", "contact_hyperfine_field_T": null}}}, "structure": {"cell": {"a": 8.043, "c": 5.4}, "sites": [["Ti", "3f", 0.2577, 0, 0], ["Ti", "3g", 0.7787, 0, 0.5], ["Ti", "4h", "1/3", "2/3", 0.2475], ["Sn", "3f", 0.6169, 0, 0], ["Sb", "3g", 0.3976, 0, 0.5]], "relaxed_in": "r²SCAN", "starting_structure": "a calculated one, made by putting other elements into a structure from the Materials Project or the Crystallography Open Database and relaxing it with the learned potential PET-OMat"}, "ground_state": {"method": "r²SCAN", "program": "dft", "energy_above_hull_meV_per_atom": 18, "magnetic_order": "ferromagnetic"}, "notes_on_the_results": {"notes": ["At Sb the calculation gives a contact hyperfine field of −5.8 T, counted as positive along the crystal's net spin moment.", "By Löwdin's projections, Sb's valence shell holds 1.52 s and 3.80 p electrons, of which the p orbital along the axis of Vzz holds 1.33 electrons, and the two across it 1.24 each on average. These counts move charge from anions to cations, so they compare only between sites with like neighbours, and to about 0.03 electron. In our tests an imbalance of under 0.2 electron followed the gradient poorly. In a few test crystals an s electron was worth about −19 mm/s of shift, and a p electron +1."]}, "run_times": {"this_property": ["r²SCAN single point with electric field gradients, 2 runs (16 atoms, spin-polarised): 53 s (324 k-points) and 94 s (768 k-points) on 16 vCPUs (AMD EPYC).", "r²SCAN single point (16 atoms, 324 k-points, spin-polarised): 56 s on 16 vCPUs (AMD EPYC).", "Together these used 54 vCPU-minutes."]}}